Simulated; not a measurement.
{"step": "cyclo[CH2CH2CH2CHCH2CH2CHCH]* → cod* + H*", "abbreviations": {"cod": "1,5-cyclooctadiene, C8H12"}, "face": "IrAl(110)", "about": "Part of a network of reactions for the thermal atomic layer deposition of IrAl on itself. The slab was cut from the crystal at rev-vdW-DF2's lattice (a = 3.006 Å), and is 6.5 Å thick, with its lowest 50% of atoms held and Al and Ir outermost. In rev-vdW-DF2 it had the lowest surface energy, by only 1 to 3%, of 8 endings of 5 low-index faces that aren't polar, each in its smallest cell, at chemical potentials midway between those of the film's equilibria with its two neighbouring solids. In rev-vdW-DF2's tests of this slab with Cl, CO and an adatom, a finer k-mesh than the energies' moved an energy of adsorption by up to 0.04 eV (2.2%), a wider cell (where the site was the same) by 0.02 eV (1.0%), and more held layers by 0.08 eV (4.1%), where the percentages are of those energies' mean size.", "method": "Plane-wave PAW DFT in our DFT code. rev-vdW-DF2 made the structures and vibrations, from starts that learned potentials proposed, and r²SCAN+rVV10, optB88-vdW and RPBE are single points on those structures. optB88-vdW is close kin to rev-vdW-DF2, so their agreement shows little, and RPBE has no dispersion, so it binds large fragments too weakly. A star marks what is adsorbed. Each fragment is alone in its cell on a clean face, where a film that grows is crowded and rough. Energies are electronic, with no zero-point energy unless they say so. The slab is Al32Ir32, with its lowest 32 atoms held, in a cell of 1.02 nm² by 25 Å, with a dipole correction. Its k-mesh is 2×2 shifted for structures and 3×3 for energies, which are extrapolated from a Gaussian smearing of 0.2 eV. Each energy had a search for lower electronic states. rev-vdW-DF2's also tested for a magnet, and the other methods have spin only where it found one. Wavenumbers are with the slab held still, so by the reduced mass the stretch of a bond to one of its atoms is too low, by up to about half where that atom is much the lighter. Reactants and products are each at their lowest found, and apart, from runs that aren't among those timed here. Atoms count as bonded within 1.22 times the sum of their covalent radii plus 0.1 Å, and hollows of different stacking aren't told apart.", "search": "The learned potential PET-MAD began 18 scans and 40 guesses with the bonds half made, and refined the lowest, which it also tried at 24 other places. Another learned potential climbed from 32 copies of the lowest tops. DFT tried 2 of the lowest paths, and a lower one may exist. Moves between sites and conformers are taken to be faster than the step. One calculator jumped between all these structures, which is the likely cause of any warning on its trajectory's energy.", "known_errors": ["Against 15 barriers of small molecules on Ru, Rh, Ir and NiAl, derived from measurements (three are those of functionals that match molecular beams, one of them RPBE), the mean absolute error was 0.41 eV (46% of the mean size) in rev-vdW-DF2, 0.50 (55%) in r²SCAN+rVV10, 0.35 (39%) in optB88-vdW and 0.16 (18%) in RPBE. On average rev-vdW-DF2 put the 7 from the gas 0.56 eV (77%) too low, the 5 splittings on the surface 0.29 eV (31%) too low and the 3 recombinations 0.28 eV (22%) too high. In rev-vdW-DF2, 29 differences between them of over 0.2 eV (0.87 on average) were 58% off, and 86% had the right sign. So rev-vdW-DF2 missed our pass mark (0.2 eV and 25%, with differences under 50% off and 85% right in sign). RPBE met it. Trends between faces are barely tested. No measured case had a halogen, a precursor or a large ligand, or was on Mo or a silicide.", "A random 162 steps were searched again on PET-MAD alone, about three times as hard and from another seed. In rev-vdW-DF2 its top was over 0.1 eV lower (about 14% of a typical barrier) in 24, and that much higher in 11. Only 10 of the lower ones were converged saddles that lead to the products, and those were at most 0.5 eV lower.", "As a test of the program alone, VASP made r²SCAN+rVV10 single points on the same structures for 1099 steps of smaller fragments without spin. Its barriers differed from our DFT code's by a mean 0.004 eV (0.6% of their mean size), and by at most 0.03."], "outcome": "The top is a saddle that was converged on DFT's forces, with a negative curvature along its mode. DFT relaxations from its two sides gave the structures before and after it. Those could stop at 0.05 eV/Å, so either may be a shelf and no true minimum.", "top_above_the_reactants_eV": {"rev-vdW-DF2": 0.66, "r²SCAN+rVV10": 0.52, "optB88-vdW": 0.78, "RPBE": 0.77, "range": "0.26 eV, 38% of their mean size (0.26 eV without RPBE)"}, "reaction_energy_eV": {"rev-vdW-DF2": -0.58, "r²SCAN+rVV10": -0.73, "optB88-vdW": -0.47, "RPBE": -0.47, "range": "0.26 eV, 46% of their mean size (0.26 eV without RPBE)", "signs": "agree"}, "rates": {"about": "By transition-state theory, at kT/h over the highest in free energy of the top and the two sides, with no tunnelling, diffusion or count of equivalent paths. Where two fragments meet, a constant is per site, and is to be multiplied by both coverages. The adsorbate's atoms vibrate harmonically on a rigid slab, with imaginary modes and those under 50 cm⁻¹ raised to that, which understates the entropy of what is loosely bound.", "°C": [200, 300, 400], "forward": {"rev-vdW-DF2_zero_point_change_to_the_top_eV": -0.13, "rev-vdW-DF2_prefactor_over_the_top_at_300_°C_per_s": "6.2e+12", "log10_rate_constant_per_s": {"rev-vdW-DF2": [7.1, 8.2, 8.9], "r²SCAN+rVV10": [8.5, 9.3, 9.9], "optB88-vdW": [5.8, 7.1, 8.0], "RPBE": [6.0, 7.2, 8.1], "range": [2.7, 2.2, 1.9], "range_without_RPBE": [2.7, 2.2, 1.9]}}, "backward": {"rev-vdW-DF2_zero_point_change_to_the_top_eV": 0.0, "rev-vdW-DF2_prefactor_over_the_top_at_300_°C_per_s": "2.1e+12", "log10_rate_constant_per_s": {"rev-vdW-DF2": [-0.7, 1.5, 3.1], "r²SCAN+rVV10": [-1.0, 1.3, 3.0], "optB88-vdW": [-0.9, 1.4, 3.0], "RPBE": [-0.8, 1.5, 3.1], "range": [0.3, 0.2, 0.1], "range_without_RPBE": [0.3, 0.2, 0.1]}}}, "in_rev-vdW-DF2": {"apart": {"cyclo[CH2CH2CH2CHCH2CH2CHCH]*": "C to 1 Ir (×3)", "cod*": "C to 1 Ir (×4)", "H*": "H to 1 Ir"}, "along_the_path": {"before": {"eV_against_the_top_on_the_structures_mesh": -0.69, "parting_C11–H12_Å": 1.1, "bonded": "C to 1 Ir (×3)"}, "top": {"eV_against_the_top_on_the_structures_mesh": 0.0, "parting_C11–H12_Å": 1.53, "bonded": "C to 1 Ir (×4); H to 1 Ir"}, "after": {"eV_against_the_top_on_the_structures_mesh": -0.08, "parting_C11–H12_Å": 2.04, "bonded": "C to 1 Ir (×4); H to 1 Al and 1 Ir"}}, "at_the_top": {"bonds_to_the_slab_Å": {"C1–Ir(s)": [2.22], "C3–Ir(s)": [2.23], "C11–Ir(s)": [2.34], "H12–Ir(s)": [1.68], "C14–Ir(s)": [2.27]}, "own_bonds_Å": {"C1–C3": 1.44, "C3–C5": 1.52, "C5–C8": 1.53, "C8–C11": 1.53, "C11–C14": 1.43, "C14–C16": 1.52, "C1–C19": 1.52, "C16–C19": 1.54}, "bader_charge_e": -0.36, "bader_charges_e": {"C1": -0.11, "C3": -0.12, "C5": 0.03, "C8": 0.05, "C11": -0.06, "C14": -0.12, "C16": -0.0, "C19": 0.04}, "work_function_eV": {"clean": 5.22, "with_it": 3.72}, "d_band_centre_of_the_bonded_atoms_when_clean_eV": -1.69, "largest_move_of_a_slab_atom_Å": 0.29, "wavenumbers_cm-1": "495i 77 98 108 172 193 224 230 262 318 344 404 430 464 515 592 640 665 716 773 806 826 847 926 953 978 1002 1018 1039 1064 1107 1148 1185 1189 1203 1216 1244 1257 1302 1306 1319 1340 1344 1358 1391 1409 1422 1433 1440 1447 1787 2810 2839 2880 2895 2903 2918 2921 2933 2939 2952 2968 3003", "structure_Å": "C1 0.00 0.00 2.12; H2 0.36 1.03 2.21; C3 1.09 -0.94 2.08; H4 2.07 -0.44 2.17; C5 1.18 -2.27 2.81; H6 1.83 -2.95 2.24; H7 1.77 -2.06 3.73; C8 -0.05 -3.05 3.29; H9 0.34 -4.00 3.69; H10 -0.52 -2.53 4.14; C11 -1.19 -3.42 2.34; H12 -0.29 -3.73 1.14; H13 -1.53 -4.46 2.46; C14 -2.26 -2.51 2.06; H15 -3.24 -3.01 2.10; C16 -2.41 -1.13 2.67; H17 -2.94 -1.29 3.63; H18 -3.17 -0.59 2.07; C19 -1.25 -0.17 2.98; H20 -1.72 0.83 3.03; H21 -0.88 -0.37 4.00; Ir(s) 0.37 -0.57 0.00; Ir(s) -1.37 -3.04 0.04"}}, "run_times": ["a search for a fragment's poses with the learned potential PET-MAD (85 atoms): 492 s on 16 vCPUs (AMD EPYC).", "a search for a step's saddles with the learned potential PET-MAD (85 atoms): 1,094 s on 16 vCPUs (AMD EPYC).", "rev-vdW-DF2 search for a saddle and its ends in our DFT code, with the learned potential PET-MAD choosing the steps (85 atoms): 1,362 s on 16 vCPUs (Intel Xeon).", "rev-vdW-DF2 relaxation of a slab in our DFT code (64 atoms): 18 s on 16 vCPUs (AMD EPYC).", "rev-vdW-DF2 single point on a slab in our DFT code, with a search for lower electronic states, 3 runs (64 to 85 atoms): 13 to 188 s each on 16 vCPUs (AMD EPYC).", "r²SCAN+rVV10 single point on a slab in our DFT code, with a search for lower electronic states, 2 runs (64 to 85 atoms): 79 to 143 s each on 16 vCPUs (AMD EPYC, Intel Xeon).", "optB88-vdW single point on a slab in our DFT code, with a search for lower electronic states, 2 runs (64 to 85 atoms): 30 to 38 s each on 16 vCPUs (AMD EPYC).", "RPBE single point on a slab in our DFT code, with a search for lower electronic states, 2 runs (64 to 85 atoms): 19 to 53 s each on 16 vCPUs (AMD EPYC).", "searches for saddles and their ends with a learned potential, and not DFT (85 atoms): 12 s on one shared H100.", "rev-vdW-DF2 force constants of an adsorbate by finite differences in our DFT code, 4 runs (85 atoms): 371 to 1,178 s each on 16 vCPUs (AMD EPYC, Intel Xeon)."]}